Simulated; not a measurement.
{"property": "capture of carriers at a defect's level", "host": "4H-SiC", "formula": "SiC", "space_group": "P6_3mc", "defect": "an interstitial B", "symbol": "B_i", "level": "(+3/+2)", "method": "Every value is calculated by DFT, and not measured, in our plane-wave PAW DFT code. Each is under its method's name: the screened hybrid HSE06; DD-r²SCAN, which is r²SCAN with a share of 1/ε∞ = 0.151 of unscreened exact exchange; the middle-range hybrid HISS; or plain r²SCAN, whose gap is too narrow. The cell has 160 sites, on r²SCAN's lattice, with a shifted 2×2×2 k-mesh and smooth cutoffs centred on 390 eV (HSE06, DD-r²SCAN, HISS and r²SCAN). Each charge's start came from a search of many sites, shapes and spins in r²SCAN and HSE06. HSE06 relaxed those starts. To find two states that a downhill path joins, one charge's structure is then given the other charge and relaxed. Each method relaxed both states at those spins, and followed each along the line through the minima, with closed shells kept unpolarised. Lower electronic states were searched for at both minima's structures, and not at the other points. The points take a looser SCF tolerance than the default, which moved a test's energy by under 0.2 meV. Where the carrier leaves its orbital on the defect, the difference of the two curves is extended as a straight line. Levels have Kumagai and Oba's correction (Phys. Rev. B 89, 195205), and count from that method's own band edges. The ions beyond the cell are added, as a second vibration that a point charge displaces, to the relaxation energies, Huang–Rhys factors, light, barriers and cross-sections. Cross-sections follow Alkauskas, Yan and Van de Walle (Phys. Rev. B 90, 075202), on each method's anharmonic curves. All take HSE06's electron–phonon coupling with the bands within 26 meV of the edge, uncorrected for the cell's charge, and a point charge's Sommerfeld factor at HSE06's harmonic mean mass. That analysis is by our own code. There is no spin–orbit coupling, dispersion term, vibrational entropy or narrowing of the gap by vibrations.", "lab_check": {"result": "This kind missed most of the marks that were set before it was compared with measurements. Only its levels passed. The figures are HSE06's, mostly for Si, Ge and GaN, and no gate oxide or silicon nitride was checked.", "levels": "Passed in HSE06 and DD-r²SCAN, and missed in the other two. 55 of 57 were found, and missed by 0.13 eV on average (10% of the gap), and by up to 0.67. DD-r²SCAN's missed by 0.13, HISS's by 0.18 and r²SCAN's by 0.28. Differences within a host missed by 0.14 eV, which is 90% of their mean size, though those over 0.2 eV had the right sign in 93% of pairs. The only three in oxides (Ga₂O₃ and ZnO) were all about 0.4 eV too shallow (34 to 71% of their depth). HSE06's gaps of GaN and AlN are 8% too narrow, and the other hybrids' 5 to 16% too wide. Oxides' gaps may be further off.", "relaxation_energies": "Missed. 20 were too large by 0.17 eV on average (53% of the measured mean), as an offset and not a factor, and the other hybrids' were larger still. In GaN about 0.07 eV of that comes from how the measured ones are defined. Changes within a host were good to 28%, and those over 0.1 eV had the right sign in 96% of pairs. Ten phonon energies were 37% too low, largely as they leave out the ions beyond the cell.", "light": "Missed. All 16 energies were too low, by 0.45 eV on average (17%; DD-r²SCAN's missed by 12% and HISS's by 11%) and by up to 1.3 in ZnO, though changes over 0.2 eV within a host all had the right sign. Ten widths in GaN were within 11% on average, but their order was unreliable.", "cross_sections": "Missed badly. 30 of 44 got a value. The 16 that release under three times their relaxation energy were off by a median factor of 10, and by up to 10⁵. The other 14 were off by a median factor of about 6,000, and by up to 10¹⁰ or more, nearly all too low, as were all 7 at attractive centres.", "barriers": "Missed. The cross-sections' own had a value for only 11, which missed by 0.02 eV on average, or as much as their size. Of the 16 classical barriers on the curves, 8 were under 0.1 eV, and the rest were 0.12 to 2.3 eV. So a high barrier or a small cross-section here doesn't show that the real capture is slow."}, "known_error": "A random sample, of 69 levels of 25 defects, was repeated in HSE06 in a cell about twice as large, at one k-point. In gaps over 2 eV the levels moved by 0.3% of the gap on average, the relaxation energies by 1.5% of their mean and the barriers by 5% of theirs. In narrower gaps those were 1.3%, 7% and 27%, the last mostly in a few cases. Cross-sections typically moved under twofold, but at worst by over 10⁵ (in Ge). By the later, fuller set of those repeats, about one in nine distances between the minima, and one in seven Huang–Rhys factors, moved by 10% or more. Searching 26 crossings in all coordinates changed their barriers by about 20% of their mean, and lowered 5 by over 0.1 eV. In a small cell, VASP's HSE06 repeated 172 sums of the two relaxation energies to 0.3% of their mean in the wider gaps, and to 0.5% in the narrower. In one more it ended in another electronic state, and was 55% higher. A barrier that rests on an extended curve is rough. Searching 47 defects again, with three times the random moves, found a state that was over 0.1 eV lower at 5 of their 154 stable charges (3%), all in oxides.", "definitions": "Q is the mass-weighted distance along the straight line from the higher charge's minimum (x = 0) to the lower's (x = 1). A charge's relaxation energy is its energy at the other's structure above its own minimum. Its phonon energy is from the cell's curvature along Q about that minimum, and its Huang–Rhys factor counts the phonons in its relaxation. A barrier on the curves is the least classical energy at which the two states meet, with the carrier at its band's edge. Tunnelling or a crossing off the line can make a real activation energy far lower, and a repulsive centre's field adds to it. Marcus's is (released − λ)²/4λ, for the mean relaxation energy λ, where the two are within twofold. A capture is inverted if it releases more than the final charge's relaxation energy. Light's energies are vertical ones, between the level and that band's edge. They're given where they lie in the gap and both charges keep the carrier on the defect, and don't show that it glows. A width is at half height, for a Gaussian. It takes one vibration along the line for all those in the cell, and so is narrower than they would give wherever soft and stiff ones both take part. A cross-section is for direct capture by many phonons alone, into one final structure, and is the coefficient over √(3kT/m), with the density-of-states mass. It leaves out capture through excited or hydrogen-like states, other vibrations, Auger capture and light, so a real one can be far larger. The carrier is taken to be in its band, though many oxides trap holes by themselves. A host's atom between the sites, with an empty site beside it, has sometimes just swung aside by about 1 Å, with its bonds whole. A small v is a vacancy.", "band_gap_eV": {"HSE06": 3.14, "DD-r²SCAN": 3.5, "HISS": 3.68, "r²SCAN": 2.61}, "level_above_valence_band_eV": {"HSE06": 0.78, "DD-r²SCAN": 0.84, "HISS": 1.05, "r²SCAN": 0.35}, "distance_between_the_minima_u½Å": {"HSE06": 0.81, "DD-r²SCAN": 0.85, "HISS": 0.84, "r²SCAN": 0.84}, "longest_move_of_an_atom_Å": {"HSE06": 0.13, "DD-r²SCAN": 0.15, "HISS": 0.13, "r²SCAN": 0.15}, "part_of_each_relaxation_energy_from_ions_beyond_the_cell_eV": 0.09, "states": [{"charge": 3, "net_spin_μB": 0, "structure_in_HSE06": "One B lies between the sites, with 3 C at 1.60 Å and 3 Si at 2.13 Å.", "relaxation_energy_eV": {"HSE06": 0.52, "DD-r²SCAN": 0.57, "HISS": 0.59, "r²SCAN": 0.52}, "phonon_energy_meV": {"HSE06": 75, "DD-r²SCAN": 76, "HISS": 78, "r²SCAN": 73}, "Huang_Rhys_factor": {"HSE06": 6.5, "DD-r²SCAN": 7.0, "HISS": 7.2, "r²SCAN": 6.6}}, {"charge": 2, "net_spin_μB": 1, "structure_in_HSE06": "One B lies between the sites, with 3 C at 1.67 Å and 3 Si at 2.15 Å.", "relaxation_energy_eV": {"HSE06": 0.48, "DD-r²SCAN": 0.52, "HISS": 0.54, "r²SCAN": 0.48}, "phonon_energy_meV": {"HSE06": 73, "DD-r²SCAN": 73, "HISS": 76, "r²SCAN": 71}, "Huang_Rhys_factor": {"HSE06": 6.1, "DD-r²SCAN": 6.6, "HISS": 6.7, "r²SCAN": 6.2}}], "electron_capture": {"reaction": "B_i(+3) + e⁻ → B_i(+2)", "centre": "attractive", "energy_released_eV": {"HSE06": 2.36, "DD-r²SCAN": 2.66, "HISS": 2.63, "r²SCAN": 2.25}, "barrier_rests_on_an_extended_curve_in": "HSE06, DD-r²SCAN and HISS", "barrier_on_the_curves_eV": {"HSE06": "over 2.5", "DD-r²SCAN": "over 2.5", "HISS": "over 2.5", "r²SCAN": "not found, as too few points count"}, "Marcus's_barrier_eV": {"HSE06": 1.74, "DD-r²SCAN": 2.07, "HISS": 1.88, "r²SCAN": 1.55}, "emitted_light_eV": {"HSE06": 1.88, "DD-r²SCAN": 2.14, "HISS": 2.09, "r²SCAN": 1.78}, "its_width_at_0_K_eV": {"HSE06": 0.44, "DD-r²SCAN": 0.45, "HISS": 0.47, "r²SCAN": 0.43}, "absorbed_light_that_frees_the_carrier_eV": {"HSE06": 2.88, "DD-r²SCAN": 3.23, "HISS": 3.23}, "doubts_on_the_cross_section": "In HSE06 the capture releases over three times its relaxation energy, where one vibration gives far too little, and other routes usually take over. An attractive centre often captures much faster through its hydrogen-like states.", "direct_multiphonon_cross_section_at_300_K_cm²": {"HSE06": 1.1e-23, "DD-r²SCAN": "under 1e-24", "HISS": "under 1e-24"}, "in_HSE06": {"coupling_eV_per_u½Å": 0.11, "coupling_taken_at": "B_i(+2)", "Sommerfeld_factor_at_300_K": 28.0, "coefficient_at_300_K_cm³_per_s": 2.1e-16, "cross_section_cm²": {"150 K": 1.4e-23, "450 K": 2e-23}, "its_activation_energy_near_300_K_eV": 0.02}}, "hole_capture": {"reaction": "B_i(+2) + h⁺ → B_i(+3)", "centre": "repulsive", "energy_released_eV": {"HSE06": 0.78, "DD-r²SCAN": 0.84, "HISS": 1.05, "r²SCAN": 0.35}, "barrier_on_the_curves_eV": {"HSE06": 0.03, "DD-r²SCAN": 0.04, "HISS": 0.09, "r²SCAN": 0.01}, "Marcus's_barrier_eV": {"HSE06": 0.04, "DD-r²SCAN": 0.04, "HISS": 0.1, "r²SCAN": 0.01}, "emitted_light_eV": {"HSE06": 0.26, "DD-r²SCAN": 0.28, "HISS": 0.46}, "absorbed_light_that_frees_the_carrier_eV": {"HSE06": 1.26, "DD-r²SCAN": 1.36, "HISS": 1.59, "r²SCAN": 0.83}, "doubts_on_the_cross_section": "The coupling along the line is very weak, as it is where symmetry forbids it, so other vibrations, or a band just past the edge, may carry the capture. A point charge overstates the repulsion of so heavy or weakly screened a carrier.", "direct_multiphonon_cross_section_at_300_K_cm²": {"HSE06": 5.4e-23, "DD-r²SCAN": 5.5e-23, "HISS": 2.3e-23, "r²SCAN": 5.6e-23}, "its_range_among_the_hybrids_in_decades": 0.4, "in_HSE06": {"coupling_eV_per_u½Å": 0.0013, "coupling_taken_at": "B_i(+3)", "Sommerfeld_factor_at_300_K": 2.2e-05, "coefficient_at_300_K_cm³_per_s": 5e-16, "cross_section_cm²": {"150 K": 2e-24, "450 K": 2.6e-22}, "its_activation_energy_near_300_K_eV": 0.11}}, "agreement_between_methods": {"the_level_lies": {"in the gap's lower half": "HSE06, DD-r²SCAN, HISS and r²SCAN"}, "the_lower_barrier_on_the_curves_is": {"the hole's": "HSE06, DD-r²SCAN and HISS"}, "the_electron's_capture_is": {"inverted": "HSE06, DD-r²SCAN, HISS and r²SCAN"}, "the_hole's_capture_is": {"inverted": "HSE06, DD-r²SCAN and HISS", "not inverted": "r²SCAN"}, "range_of_λ_among_the_hybrids_as_percent_of_its_mean": 13}, "atoms_in_HSE06": {"orbital_that_takes_the_carrier": "By Löwdin's projections at x = 0.5 and one k-point, which can make like atoms differ, it has 42% on B1 (mostly p), 5% on C1 (mostly p), 5% on C2 (mostly p) and 5% on C3 (mostly p), and 4% on the half of the atoms that is furthest from the defect.", "bonds_and_near_distances_that_change_most_Å_from_+3_to_+2": ["Si4–C1 2.089 → 2.018", "C2–Si6 2.089 → 2.019", "Si5–C3 2.089 → 2.019", "C2–B1 1.602 → 1.667", "C3–B1 1.602 → 1.667", "C1–B1 1.601 → 1.666"], "columns": "atom | place at x = 0, in Å from the defect's middle | move to x = 1, in Å | moments at x = 0 and 1, in μB | Bader charges likewise", "nearest_atoms": ["B1 | 0.00 0.00 0.00 | 0.00 0.00 -0.13 | 0.00 0.28 | 1.82 1.34", "C1 | 1.38 0.80 0.11 | 0.05 0.03 -0.01 | 0.00 0.06 | -2.82 -2.87", "C2 | -1.38 0.80 0.11 | -0.05 0.03 -0.01 | 0.00 0.06 | -2.82 -2.87", "C3 | 0.00 -1.60 0.11 | 0.00 -0.05 -0.01 | 0.00 0.06 | -2.82 -2.87", "Si1 | 0.00 1.95 0.85 | 0.00 -0.03 -0.01 | 0.00 0.02 | 2.87 2.87", "Si2 | 1.69 -0.97 0.85 | -0.03 0.02 -0.01 | 0.00 0.02 | 2.87 2.87", "Si3 | -1.69 -0.98 0.85 | 0.03 0.02 -0.01 | 0.00 0.02 | 2.87 2.87", "Si4 | 3.10 1.79 0.77 | -0.02 -0.01 0.00 | 0.00 0.02 | 2.82 2.83", "Si5 | 0.00 -3.58 0.76 | 0.00 0.03 0.00 | 0.00 0.02 | 2.82 2.83", "Si6 | -3.10 1.79 0.76 | 0.02 -0.01 0.00 | 0.00 0.02 | 2.82 2.83"]}, "curves_in_HSE06": {"columns": "x | Q in u½Å | the cell's energy in eV above its own minimum, of B_i(+3) | of B_i(+2). Brackets mark a point that the curve leaves out, as one charge's electrons are changing their state there or before it, and a dash one that wasn't obtained.", "points": ["-2.43 | -1.96 | 2.590 | (4.070)", "-1.77 | -1.43 | 1.396 | 2.729", "-1.16 | -0.94 | 0.600 | 1.706", "-0.56 | -0.46 | 0.142 | 0.927", "0.00 | 0.00 | 0.000 | 0.392", "0.25 | 0.20 | 0.027 | 0.224", "0.50 | 0.40 | 0.109 | 0.101", "0.75 | 0.61 | 0.244 | 0.026", "1.00 | 0.81 | 0.431 | 0.000", "1.59 | 1.28 | 1.063 | 0.147", "2.18 | 1.76 | 1.959 | 0.607", "2.78 | 2.25 | 3.102 | 1.403", "3.42 | 2.76 | (4.461) | 2.599"]}, "host_crystal": {"primitive_cell_Å": ["3.0779 0.0000 0.0000", "-1.5390 2.6655 0.0000", "0.0000 0.0000 10.0772"], "supercell_matrix": [[0, 4, 0], [2, -1, -1], [-5, -2, 0]], "nearest_image_Å": 12.3, "means_over_directions_in_r²SCAN": {"optical_permittivity": 6.64, "static_permittivity": 10.0, "mean_longitudinal_optical_phonon_meV": 121}, "masses_of_one_band_and_valley_in_HSE06": {"electron": {"density_of_states": 0.35, "harmonic_mean": 0.34}, "hole": {"density_of_states": 1.6, "harmonic_mean": 0.68}}}, "notes_on_the_results": {"notes_with_values_in_HSE06_unless_they_name_another_method": ["This B_i(+3) lies 0.23 eV above the lowest that was found at that charge, and so is metastable. The level between the two charges' lowest states is at 1.01 eV from the valence band's edge."]}, "run_times": ["HSE06 relaxation and search for lower electronic states in our DFT code, 4 runs (161 atoms): 19 to 35 s each on one H100.", "HSE06 in our DFT code: both charges' relaxations, the points of both curves, and the searches for lower electronic states (161 atoms): 163 s on one H100.", "HSE06 relaxation of the perfect supercell, and band edges in the primitive cell, in our DFT code (160 atoms): 12 s on one H200.", "HSE06 electron–phonon couplings with the band edges in our DFT code (161 atoms): 153 s on one H100.", "DD-r²SCAN in our DFT code: both charges' relaxations, the points of both curves, and the searches for lower electronic states (161 atoms): 184 s on one H100.", "DD-r²SCAN relaxation of the perfect supercell, and band edges in the primitive cell, in our DFT code (160 atoms): 15 s on one H100.", "HISS in our DFT code: both charges' relaxations, the points of both curves, and the searches for lower electronic states (161 atoms): 249 s on one H100.", "HISS relaxation of the perfect supercell, and band edges in the primitive cell, in our DFT code (160 atoms): 33 s on one H200.", "r²SCAN in our DFT code: both charges' relaxations, the points of both curves, and the searches for lower electronic states (161 atoms): 1,202 s on 32 vCPUs (Intel Xeon).", "r²SCAN relaxation of the perfect supercell, and band edges in the primitive cell, in our DFT code (160 atoms): 17 s on 32 vCPUs (AMD EPYC)."]}